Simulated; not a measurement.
{"formula": "CeHf7O16", "space_group": "P1", "property": "band gap under pressure", "method": {"name": "r²SCAN, from cells of slightly less and more volume with the shape and atoms relaxed, at 0 K", "program": "dft", "known_error": "In our tests of r²SCAN on nine mostly stiff crystals without moments, the gap's dE/d ln V was on average 1.0 eV from the measured one and its dE/dP 7 meV per GPa, though a soft crystal's error per GPa can be many times that."}, "notes": ["The slopes leave out spin–orbit coupling, which can change them.", "The remaining notes are on the crystal's structure and ground state.", "The gap in r²SCAN is typically 20 to 30% too narrow, by our tests.", "With spin–orbit coupling a gap in r²SCAN is usually too narrow, so it needn't be nearer the real one than the gap without."], "caution": "The crystal's structure or ground state is in some doubt; see the notes after the results.", "structure": {"cell": {"a": 7.175, "b": 7.263, "c": 7.323, "alpha": 60.39, "beta": 60.82, "gamma": 89.68}, "sites": [["Ce", "1a", 0.0023, 0.0022, -0.0019], ["Hf", "1a", 0.0262, 0.5426, 0.9484], ["Hf", "1a", 0.0468, 0.026, 0.4463], ["Hf", "1a", 0.4942, 0.0048, 0.5104], ["Hf", "1a", 0.5095, 0.4938, 0.0093], ["Hf", "1a", 0.522, 0.0413, 0.9453], ["Hf", "1a", 0.5367, 0.5188, 0.4494], ["Hf", "1a", 0.9918, 0.5157, 0.5098], ["O", "1a", 0.0025, 0.3403, 0.8346], ["O", "1a", 0.1247, 0.8931, 0.7357], ["O", "1a", 0.1734, 0.8742, 0.2228], ["O", "1a", 0.1776, 0.3576, 0.1166], ["O", "1a", 0.3072, 0.4824, 0.3537], ["O", "1a", 0.3712, 0.6757, 0.6178], ["O", "1a", 0.4018, 0.1703, 0.697], ["O", "1a", 0.4065, 0.116, 0.2439], ["O", "1a", 0.4896, 0.8112, 0.8515], ["O", "1a", 0.6162, 0.3974, 0.7494], ["O", "1a", 0.6561, 0.8439, 0.1289], ["O", "1a", 0.6726, 0.3887, 0.2016], ["O", "1a", 0.8153, 0.0088, 0.3499], ["O", "1a", 0.8731, 0.1701, 0.6353], ["O", "1a", 0.8761, 0.6771, 0.7083], ["O", "1a", 0.8963, 0.6036, 0.2544]], "relaxed_in": "r²SCAN", "starting_structure": "an ordered model of a disordered alloy, made by putting other elements into a structure from the Materials Project or the Crystallography Open Database and relaxing it with the learned potential PET-OMat"}, "values": {"gap_slope_with_pressure_meV_per_GPa": 19.4, "gap_slope_with_log_volume_eV": -4.09, "least_direct_gap_slope_with_log_volume_eV": null, "hydrostatic_bulk_modulus_GPa": 210}, "ground_state": {"method": "r²SCAN", "program": "dft", "energy_above_hull_meV_per_atom": 44, "band_gap_eV": 2.15, "band_gap_with_spin_orbit_eV": 2.04, "magnetic_order": "none"}, "notes_on_the_results": {"notes": ["With 2% less and more volume (steps of 0.02 in ln V), and the shape and atoms relaxed, the pressure changes by +4.50 and −3.92 GPa, which is a bulk modulus of 210 GPa. Each 1% of volume changes a by 0.30%, b by 0.32% and c by 0.34%, and the angles too.", "The r²SCAN gap changes by +90 meV when squeezed and by −74 meV when stretched, so dE/d ln V is −4.09 eV and dE/dP is 19.4 meV per GPa.", "The least direct gap is given no slope, since the cell folds the bands of a smaller one.", "The remaining notes are on the crystal's structure and ground state.", "The ground state's band edges weren't searched for again with spin–orbit coupling, so its gap with that may be too wide."]}, "run_times": {"this_property": ["r²SCAN relaxation in a fixed cell, 11 runs (24 atoms, 150 k-points): from 2.3 min (3 steps) to 8.4 min (6 steps) on 16 vCPUs, summing to 45 min.", "r²SCAN single point with band energies, 3 runs (24 atoms, bands at 37 k-points): from 25 s (36 k-points) to 33 s (48 k-points) on 16 vCPUs (AMD EPYC), summing to 89 s.", "Together these used 12 vCPU-hours."]}}